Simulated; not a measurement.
{"formula": "BiCuOSe", "space_group": "P4/nmm", "property": "relaxed structure and ground state", "method": {"name": "rev-vdW-DF2", "program": "VASP 6.6.1", "in_general": "The crystal is relaxed with density functional theory in VASP, a plane-wave PAW code, using rev-vdW-DF2, a nonlocal van der Waals functional, with spin. DFT starts from a learned potential's guess (PET-MAD or PET-OMat) where that lies near the starting structure, and from the starting structure too where the guess goes far. A few collinear magnetic orders are tried wherever a moment survives, and the relaxation keeps the starting symmetry unless such an order lowers it. All this is at 0 K, for perfectly ordered crystals, without zero-point energy, spin–orbit coupling or a Hubbard U. VASP gives the energies, forces and stresses, and our own optimiser moves the atoms and the cell, with the stress corrected for the finite cutoff.", "caveats": ["Spin–orbit coupling, which is left out, may narrow or close this gap. In our tests on 266 insulators with bismuth, pooled over methods from PBE and r²SCAN to hybrids and G₀W₀, it took 0.45 eV off the gap in the median, and up to 1.7."]}, "values": {"volume_Å3_per_atom": 17.45, "density_g_per_cm3": 8.74, "formation_energy_eV_per_atom": -0.714, "band_gap_eV": 0.28, "least_direct_gap_eV": 0.36, "magnetic_order": "none"}, "structure": {"origin_choice": 2, "cell": {"a": 3.934, "c": 9.018}, "sites": [["Bi", "2c", 0.25, 0.25, 0.3595], ["Cu", "2a", 0.75, 0.25, 0], ["O", "2b", 0.75, 0.25, 0.5], ["Se", "2c", 0.25, 0.25, 0.8252]], "relaxed_in": "rev-vdW-DF2", "starting_structure": "a calculated one from the Materials Project", "before_relaxation": {"space_group": "P4/nmm", "origin_choice": 2, "cell": {"a": 3.95, "c": 9.068}, "sites": [["Bi", "2c", 0.25, 0.25, 0.3602], ["Cu", "2a", 0.75, 0.25, 0], ["O", "2b", 0.75, 0.25, 0.5], ["Se", "2c", 0.25, 0.25, 0.8272]]}}, "notes_on_the_results": {"notes": ["Relaxed BiCuOSe: space group P4/nmm, 8 atoms in the primitive cell, 17.45 Å³ per atom, 8.74 g/cm³", "Neighbours: Bi has 4 O at 2.34 Å and 4 Se at 3.24 Å. Cu has 4 Se at 2.52 Å and 4 Cu at 2.78 Å [CuSe₄ tetrahedron, angles 103 to 113°]. O has 4 Bi at 2.34 Å. Se has 4 Cu at 2.52 Å and 4 Bi at 3.24 Å. The shortest Bi–Bi distance is 3.76 Å and Bi–Cu 3.79 Å.", "The strongest bonds, judged by their lengths, form layers, but the longer bonds between those, of which the shortest is Bi–Se at 3.24 Å, add up to enough for the network to count as three-dimensional.", "Formation energy: −0.714 eV per atom, from rhombohedral Bi (space group R-3m), fcc Cu (space group Fm-3m), O₂ molecules and trigonal Se (space group P3_121).", "Magnetism: no moments survive from a start with parallel spins.", "Band gap (rev-vdW-DF2): 0.28 eV, indirect, from a point near k = (0.17, 0.17, 0) to Z. The least direct gap is 0.36 eV, at Z. Spin–orbit coupling, which is left out, may narrow or close this gap. In our tests on 266 insulators with bismuth, pooled over methods from PBE and r²SCAN to hybrids and G₀W₀, it took 0.45 eV off the gap in the median, and up to 1.7. Here k is in the reciprocal axes of the conventional cell."]}, "run_times": {"this_calculation": ["VASP, rev-vdW-DF2 single point, 2 runs (8 atoms): 25 s (32 k-points, spin-polarised, light settings) and 52 s (144 k-points) on 16 vCPUs.", "The learned potential PET-OMat, finite-difference Hessian to precondition DFT's relaxation, 2 runs (8 atoms): 7 to 9 s each on 4 vCPUs (Intel Xeon).", "VASP, rev-vdW-DF2 relaxation, 2 runs (8 atoms): 1.9 min (72 k-points, 4 steps) and 2.1 min (144 k-points, 3 steps) on 16 vCPUs.", "VASP, rev-vdW-DF2 single point with band energies (8 atoms, 144 k-points, bands at 142 k-points): 2.4 min on 16 vCPUs (Intel Xeon).", "Together these used 2.1 vCPU-hours."]}}